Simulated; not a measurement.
{"formula": "Sr2U(SeH)Se4", "space_group": "Cmc2_1", "property": "orbital make-up of the electronic states", "method": {"name": "r²SCAN+rVV10, with Löwdin's projections of the states", "program": "our DFT code", "known_error": "In our tests on 61 crystals, our DFT code and VASP agreed within 0.05 eV on a centre and 1 point on a share nine times in ten, but another choice of orbitals often changes a share by 10 to 60% of itself, and typically moves a centre by 0.1 eV, or by 0.3 for an early metal's d and 0.7 for a metal's p."}, "notes": ["Our DFT code projects the states on free atoms' orbitals, made orthogonal by Löwdin's method, and our own script averages over energy, so counts and shares are approximate.", "A shell's centre is the mean energy of the middle 80% of its filled states, over all its element's atoms, and its marks are the means around their 10% and 90% points. Its count includes its share of the bonds, so a formally empty shell has one too.", "Energies are from the valence-band top, and states are counted down to −12 eV, or −17 for U 6d and Se 4p. A shell may have gaps between its marks, so its centre is a mean and needn't be a level. Weight in a distant band can pull a mark far out, and the centre too.", "In reality the 5f states of U are much changed by spin–orbit coupling and by correlation, which are left out, so their figures are only a rough guide.", "The shares of the highest filled and the lowest empty state are means over any states that are degenerate with them. Those within 0.3 eV can differ, since a flatter band nearby can outweigh that state.", "The rest of the states lies in shells that aren't named, such as most elements' outer s, or in no orbital, as between the atoms. Most metals' empty p shells aren't projected on, so their neighbours' counts and shares take in part of that weight.", "The empty d shell of Sr is projected on for the shares, and not for the counts.", "The d shells of Sr and U are wide enough to take in part of the neighbours' states, so their weight in the filled states can be too high.", "These states are calculated without spin–orbit coupling, which would split Se 4p.", "The remaining notes are on the crystal's structure and ground state.", "A partly filled 5f shell has several states in r²SCAN, and a calculation can end in one that is up to 0.1 eV per atom above the lowest, with another gap and another ranking of the magnetic orders.", "The ground state's moments on uranium are the spins alone, without the orbital moments that spin–orbit coupling brings. The real moments on uranium, and their order, may be quite different, or they may vanish.", "r²SCAN puts the filled 5f levels of uranium too high and the empty ones too low, so the real gap may be much wider than r²SCAN's.", "With spin–orbit coupling a gap in r²SCAN+rVV10 is usually too narrow, so it needn't be nearer the real one than the gap without.", "r²SCAN+rVV10 can choose the wrong magnetic order, or give one to a crystal that really has none."], "caution": "The crystal's structure or ground state is in some doubt; see the notes after the results.", "structure": {"cell": {"a": 4.248, "b": 17.726, "c": 12.424}, "sites": [["Sr", "4a", 0, 0.1089, 0], ["Sr", "4a", 0, 0.1247, 0.3635], ["U", "4a", 0, 0.1973, 0.6687], ["H", "4a", 0, 0.4737, 0.2941], ["Se", "4a", 0, 0.0536, 0.637], ["Se", "4a", 0, 0.2899, 0.0202], ["Se", "4a", 0, 0.3059, 0.3172], ["Se", "4a", 0, 0.353, 0.6779], ["Se", "4a", 0, 0.4982, 0.9061]], "relaxed_in": "r²SCAN+rVV10", "starting_structure": "a calculated one from the Alexandria database"}, "values": {"filled_shells": {"U 6d": {"electrons_per_atom": 2.7, "centre_eV": null, "lower_mark_eV": null, "upper_mark_eV": -1.1}, "U 5f": {"electrons_per_atom": 2.8, "centre_eV": -0.71, "lower_mark_eV": -1.9, "upper_mark_eV": -0.2}, "H 1s": {"electrons_per_atom": 0.6, "centre_eV": -4.49, "lower_mark_eV": -4.7, "upper_mark_eV": -2.8}, "Se 4p": {"electrons_per_atom": 4.7, "centre_eV": -1.83, "lower_mark_eV": -3.6, "upper_mark_eV": -0.5}}, "shares_within_0.3_eV_of_the_valence_band_top_percent": {"U 5f": 50, "Se 4p": 45, "U 6d": 3, "Sr 4d": 1, "the rest": 1}, "shares_within_0.3_eV_of_the_conduction_band_bottom_percent": {"U 5f": 82, "Se 4p": 11, "U 6d": 3, "Sr 4d": 2, "the rest": 2}, "shares_of_the_highest_filled_state_percent": {"Se 4p": 75, "U 5f": 16, "U 6d": 7, "Sr 4d": 2, "the rest": 1}, "shares_of_the_lowest_empty_state_percent": {"U 5f": 79, "U 6d": 9, "Se 4p": 8, "Sr 4d": 2, "the rest": 2}}, "ground_state": {"method": "r²SCAN+rVV10", "program": "our DFT code", "energy_above_hull_meV_per_atom": 42, "magnetic_order": "antiferromagnetic"}, "notes_on_the_results": {"notes": ["Part of U 6d lies far down, among the s bands, which pull its lower mark down to −12.0 eV, and can pull its centre too, which comes out at −3.78 eV, so neither is given as a value.", "The remaining notes are on the crystal's structure and ground state.", "The ground state's band edges weren't searched for again with spin–orbit coupling, so its gap with that may be too wide."]}, "run_times": {"this_property": ["Our DFT code, r²SCAN+rVV10 single point with density of states, 2 runs (36 atoms, 48 k-points, 245-point k-mesh for the density of states, spin-polarised): 7.6 to 17 min each on 16 vCPUs.", "Of these, the runs added for the analysis of the shells (methods run: r²SCAN+rVV10) used 4.6 vCPU-hours.", "Of these, the runs added for the analysis of the band edges (methods run: r²SCAN+rVV10) used 2.0 vCPU-hours.", "A calculation may also rest on runs that weren't added for it."]}}